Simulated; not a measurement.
{"formula": "BaCo2GeP", "space_group": "I4mm", "property": "optical response and colour of a metal", "method": {"name": "r²SCAN", "program": "dft", "known_error": "In our tests on 21 metals, its reflectance near 633 nm missed the measured one by 4 percentage points in the median, but by 19 to 28 in copper, TiN and AuAl₂, and in an earlier test by 38 in VN."}, "notes": ["The spectrum is that of independent particles, without local fields or spin–orbit coupling. The free electrons' damping isn't calculated, but taken as 0.1 eV. The transitions between bands are smeared by 0.1 eV, and their lifetimes, which would smooth peaks and dips, are left out.", "A reflectance is a flat surface's at normal incidence, and the colour is that of its mirror reflection in daylight. They and ε are means over polarisations. The film is free-standing and has that mean ε, and the sunlight is AM1.5G. The sphere is far smaller than the wavelength, and a value for a range is a mean over photon energy. The dip is the lowest clear local minimum from 390 to 750 nm, and its place is only rough.", "The lowest plasmon is taken as the first energy at which ε₁ rises through zero with an ε₂ under 2, or under 5 if that zero is sharp. The strongest peak of energy loss can lie far higher. Over 8 eV ε₁ often grazes zero, so the plasmon can be many eV wide, and another zero could have counted. Its energy hasn't been tested against measurement.", "The remaining notes are on the crystal's structure and ground state.", "r²SCAN puts the magnetic metals Cr, Fe and Co too low in energy beside many of their compounds, so one that has been made can seem unstable, most of all where that element is among its competing phases."], "values": {"unscreened_plasma_energy_of_free_electrons_eV": 3.48, "least_unscreened_plasma_energy_over_polarisations_eV": 2.67, "polarisation_of_plasmon_and_onset": "across c", "lowest_plasmon_eV": 12.5, "interband_onset_eV": null, "reflectance_percent": {"450 nm": 33, "550 nm": 41, "633 nm": 46, "650 nm": 47}, "permittivity_at_633_nm": {"ε1": -1.2, "ε2": 12}, "dip_in_reflectance": {"wavelength_nm": 500, "reflectance_percent": 31}, "interband_ε2": {"0.5 eV": 31, "0.75 eV": 24, "1 eV": 22, "1.25 eV": 21, "1.5 eV": 20, "2 eV": 12, "3 eV": 9.8, "5 eV": 6.1}, "plasmonic_quality_−ε1/ε2_at_633_nm": 0.09, "colour_CIELAB": {"L*": 70, "a*": 5, "b*": 9, "C*": 10}, "sunlight_absorbed_by_an_opaque_piece_percent": 51, "daylight_through_a_10_nm_film_percent": 41, "width_of_hyperbolic_range_eV": 0.0, "absorption_of_a_small_sphere_in_water_um2_per_um3": {"400 to 700 nm": 19, "700 to 1350 nm": 7.3}, "mean_interband_ε2_from_800_to_2500_nm": 23}, "structure": {"cell": {"a": 3.783, "c": 12.987}, "sites": [["Ba", "2a", 0, 0, 0], ["Co", "4b", 0, 0.5, 0.2346], ["Ge", "2a", 0, 0, 0.3383], ["P", "2a", 0, 0, 0.6525]], "relaxed_in": "r²SCAN", "starting_structure": "a calculated one from the Open Quantum Materials Database"}, "ground_state": {"method": "r²SCAN", "program": "dft", "energy_above_hull_meV_per_atom": 15, "magnetic_order": "none"}, "notes_on_the_results": {"notes": ["The free electrons' plasma energy is 3.48 eV (3.8 across c and 2.7 along c). The plasmon is given for light polarised across c, where the crystal conducts best. That polarisation's ε₁ first rises through zero at 0.87 eV, but with an ε₂ of 19 that is too damped to count as a plasmon. The lowest zero that is sharp, or has little loss, is the plasmon at 12.50 eV.", "Up to 8 eV, the mean ε₂ of the transitions between bands has local peaks of 32 at 0.5 eV, 10 at 3.2 eV, 7.2 at 5.2 eV and 6.1 at 6.6 eV. For light polarised across c, the ε₂ of the transitions between bands is already over 1 at 0.3 eV, the lowest energy that is looked at, so no onset is given. A clear window, in which it stays under 1 just above the plasmon, is looked for only where the plasmon lies under 5 eV.", "At 633 nm, by axis, ε is −1.5 + 16i across c and −0.38 + 6.0i along c. Depending on the polarisation, it reflects 52% across c and 35% along c, a contrast of 16 points by the unrounded values.", "Between 0.5 and 5 eV, a small sphere of it in water absorbs with its most prominent peak at 4.68 eV, where its cross-section for each volume is 68 μm² per μm³ and ε is −0.95 + 4.6i for the polarisation that absorbs most. The sphere's plasmon needs ε₁ near −3.5 and a small ε₂.", "From 3.17 eV to 4.84 eV, ε₁ is negative for one polarisation and positive for another, and that is the widest of several such stretches. But to count as hyperbolic it has to be larger in size than ε₂ in both, and no such range is 0.05 eV wide. Within that stretch it comes nearest at 3.64 eV, where ε is −2.7 + 8.4i across c and 9.0 + 8.1i along c."]}, "run_times": {"this_property": ["r²SCAN single point with independent-particle optics (5 atoms, 800 k-points, 400-point k-mesh for the optics, 76 bands, k·p interpolation between the k-points): 58 s on 4 vCPUs (AMD EPYC)."]}}